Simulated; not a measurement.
{"formula": "CdP2", "space_group": "P4_32_12", "property": "piezoelectric response", "method": {"name": "r²SCAN, from the Berry phases and stresses of strained cells, the Born charges and the vibrations at Γ, at 0 K", "program": "dft", "known_error": "In our tests of r²SCAN on three crystals like wurtzite, d₃₃ was 2 to 20% from the measured one, and a soft crystal's coefficients, or those whose electrons' and atoms' parts largely cancel, can be much further off."}, "notes": ["The coefficients are the independent ones of one domain, in Voigt's notation, with x along a and y in the plane of a and b. e is for a held strain, and d for a free crystal.", "The remaining notes are on the crystal's structure and ground state.", "The gap in r²SCAN is typically 20 to 30% too narrow, by our tests."], "caution": "Some of these results are doubtful; see the notes after them.", "structure": {"cell": {"a": 5.318, "c": 19.835}, "sites": [["Cd", "8b", 0.1264, 0.3478, 0.2016], ["P", "8b", 0.0202, 0.0231, 0.6261], ["P", "8b", 0.1925, 0.7147, 0.4348]], "relaxed_in": "r²SCAN", "starting_structure": "a calculated one from the Materials Project"}, "values": {"largest_longitudinal_e_C_per_m2": 0.0, "largest_longitudinal_d_pC_per_N": 0.0, "largest_shear_d_pC_per_N": 0.2, "size_of_hydrostatic_d_pC_per_N": 0.0, "largest_longitudinal_g_mV_m_per_N": 0.0, "largest_thickness_coupling_k2_percent": 0.0, "largest_shear_thickness_coupling_k2_percent": 0.0, "largest_clamped_film_e31f_C_per_m2": 0.01, "largest_harvesting_figure_GPa": 0.0, "e_C_per_m2": {"e14": 0.01}, "d_pC_per_N": {"d14": 0.2}, "elastic_constants_GPa": {"C11": 90.3, "C12": 45.7, "C13": 46.1, "C33": 106, "C44": 30.9, "C66": 41.3}}, "ground_state": {"method": "r²SCAN", "program": "dft", "energy_above_hull_meV_per_atom": 0, "magnetic_order": "none"}, "notes_on_the_results": {"notes": ["Its symmetry allows a shear response alone, and no longitudinal one. Of e₁₄, −0.05 comes from the electrons with the atoms held, and +0.06 from the atoms' shifts, to which the vibration at 180 cm⁻¹ (64% P and 36% Cd, by kinetic energy) gives +0.07.", "A plate's most nearly longitudinal thickness vibration has a coupling k² of under 0.1%, however the plate is cut. A shear thickness vibration's k² is under 0.1% in any cut.", "In a film that its substrate holds in the plane, the transverse coefficient e₃₁,f, which is the charge on its faces for a stretch in the plane, is up to 0.01 C/m² in size, with the film's normal along (x, y, z) = (0.39, 0.91, 0.13). The harvesting figure e₃₁,f²/ε is under 0.1 GPa.", "The largest shear coefficient of any cut is 0.2 pC/N in size, with the field along any direction normal to c, and the shear in the plane normal to the field. The crystal isn't polar, so an equal pressure on all sides gives no polarisation.", "No total e here reaches 0.1 C/m², and two programs' values can differ by 0.02 C/m², so e and the figures that follow from it are rough."]}, "run_times": {"this_property": ["r²SCAN DFPT Γ-point phonons, permittivity and Born charges with their ground state (24 atoms, 32 k-points, 400-point k-mesh for the field's response in a reduced basis): 2.5 min on one H100 GPU.", "r²SCAN single point with Berry-phase polarisation, 2 runs (24 atoms, 98 k-points): 3.7 to 4.3 min each on 4 vCPUs.", "r²SCAN single point with Berry-phase polarisation, 3 runs (24 atoms, 98 k-points): 84 s to 4.5 min each on 16 vCPUs, summing to 7.9 min.", "Together these used 2.6 vCPU-hours and 2.5 min of an H100."]}}